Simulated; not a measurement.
{"formula": "Ba3Ta2S8", "space_group": "R-3m", "property": "band gap under pressure", "method": {"name": "r²SCAN+rVV10, from cells of slightly less and more volume with the shape and atoms relaxed, at 0 K", "program": "dft", "known_error": "In our tests of r²SCAN on nine mostly stiff crystals without moments, the gap's dE/d ln V was on average 1.0 eV from the measured one and its dE/dP 7 meV per GPa, though a soft crystal's error per GPa can be many times that."}, "notes": ["The slopes leave out spin–orbit coupling, which can change them.", "The remaining notes are on the crystal's structure and ground state.", "The gap in r²SCAN+rVV10 is typically 20 to 30% too narrow, by our tests."], "values": {"gap_slope_with_pressure_meV_per_GPa": -26.3, "gap_slope_with_log_volume_eV": 1.1, "least_direct_gap_slope_with_log_volume_eV": 1.46, "hydrostatic_bulk_modulus_GPa": 41.9}, "structure": {"cell": {"a": 6.885, "c": 26.408}, "sites": [["Ba", "3a", 0, 0, 0], ["Ba", "6c", 0, 0, 0.2064], ["Ta", "6c", 0, 0, 0.4065], ["S", "6c", 0, 0, 0.321], ["S", "18h", 0.1572, 0.8428, 0.1043]], "relaxed_in": "r²SCAN+rVV10", "starting_structure": "a calculated one from the Alexandria database"}, "ground_state": {"method": "r²SCAN+rVV10", "program": "dft", "energy_above_hull_meV_per_atom": 29, "band_gap_eV": 2.56, "band_gap_with_spin_orbit_eV": 2.56, "magnetic_order": "none"}, "notes_on_the_results": {"notes": ["With 2% less and more volume (steps of 0.02 in ln V), and the shape and atoms relaxed, the pressure changes by +0.88 and −0.80 GPa, which is a bulk modulus of 41.9 GPa. Each 1% of volume changes a by 0.42% and c by 0.16%.", "The r²SCAN+rVV10 gap changes by −23 meV when squeezed and by +21 meV when stretched, so dE/d ln V is 1.10 eV and dE/dP is −26.3 meV per GPa.", "The least direct gap changes by −30 meV when squeezed and by +28 meV when stretched, so its dE/d ln V is 1.46 eV and its dE/dP is −34.7 meV per GPa.", "The remaining notes are on the crystal's structure and ground state.", "The crystal lies 29 meV per atom above another structure of this formula, a measured one (COD 1530515) in space group P2/m."]}, "run_times": {"this_property": ["r²SCAN+rVV10 relaxation in a fixed cell, 5 runs (13 atoms, 128 k-points): from 5 s (3 steps) to 28 s (5 steps) on 16 vCPUs, summing to 67 s.", "r²SCAN+rVV10 single point with band energies, 3 runs (13 atoms, 36 k-points, bands at 26 k-points): 18 s each on 4 vCPUs (Intel Xeon), summing to 54 s.", "Together these used 21 vCPU-minutes."]}}